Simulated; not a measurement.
{"formula": "AgSn2(PO4)3", "space_group": "R-3c", "property": "surface energy and band edges", "of": {"face": "(1 0 -1 1)", "terminations": ["O, with half a plane of O at 1.02 Å and P at 1.22 Å beneath it as cut", "half a plane of O, with Sn at 0.53 Å, O at 0.69 Å and O at 1.11 Å beneath it as cut"]}, "method": {"name": "r²SCAN on a slab", "program": "dft"}, "notes": ["The cut isn't flat, but goes round some atoms.", "The cut breaks 8.7 Sn–O (2.01 to 2.04 Å) and 4.4 Ag–O (2.54 Å) bonds per nm², for the two new faces together.", "The slab's two sides differ, so its energy and stress are their means, and any pair of numbers is in the order of the terminations.", "The slab is bare and stoichiometric. A learned potential (PET-OMat) chose its cut.", "The values leave out spin–orbit coupling.", "The remaining notes are on the crystal's structure and ground state.", "r²SCAN puts Cu's and Ag's filled d levels too high, so such a compound's gap is typically 0.8 to 1.5 eV too narrow, and can close."], "caution": "Some of these results are doubtful; see the notes after them.", "structure": {"cell": {"a": 8.658, "c": 22.618}, "sites": [["Ag", "6b", 0, 0, 0], ["Sn", "12c", 0, 0, 0.147], ["P", "18e", 0.2915, 0, 0.25], ["O", "36f", 0.0232, 0.1899, 0.9114], ["O", "36f", 0.0275, 0.2089, 0.1942]], "relaxed_in": "r²SCAN", "starting_structure": "a calculated one from the Materials Cloud three-dimensional crystals database, as copied in the data set Massive Atomic Diversity", "slab": {"atoms": 108, "thickness_A": 21.4, "surface_cell": {"a": 8.66, "b": 9.05, "gamma": 118.6}}}, "values": {"mean_surface_energy_J_per_m2": null, "ionisation_energy_eV": null, "electron_affinity_eV": null}, "ground_state": {"method": "r²SCAN", "program": "dft", "energy_above_hull_meV_per_atom": 0, "magnetic_order": "none"}, "notes_on_the_results": {"notes": ["As cut, the slab has an electric field inside, from a polar cut or from charge that passes between its sides, and it wasn't relaxed. Another termination of this face needn't have one. Such a field tilts a slab's levels, and makes its energy depend on its thickness. So its figures are unreliable, and none is given as a value."], "on_the_method": {"known_error": "None applies, since it gives no value."}}, "run_times": {"this_property": ["The learned potential PET-OMat, first guess at the structure, which DFT may not use (36 atoms): 7 s on 4 vCPUs (AMD EPYC).", "The learned potential PET-OMat, screening and relaxations of candidate slabs, 6 runs: from 13 s (at most 128 atoms) to 15 min (at most 200 atoms, 5 faces) on 16 vCPUs (Intel Xeon), summing to 44 min.", "r²SCAN relaxation in a fixed cell, 5 runs (4 k-points, cell with vacuum): from 48 s (72 atoms, 6 steps) to 10 min (144 atoms, 13 steps) on 16 vCPUs, summing to 15 min.", "r²SCAN single point, 14 runs: from 9 s (36 atoms, 72 k-points) to 15 min (216 atoms, 20 k-points, cell with vacuum) on 16 vCPUs, summing to 39 min.", "r²SCAN single point, 4 runs (36 atoms, 36 k-points): 17 to 29 s each on 4 vCPUs (AMD EPYC), summing to 83 s.", "r²SCAN single point with band energies, 2 runs (bands at 14 k-points, cell with vacuum): 2.4 min (108 atoms, 9 k-points) and 3.0 min (180 atoms, 6 k-points) on 16 vCPUs (Intel Xeon).", "r²SCAN single point with band energies (36 atoms, 16 k-points, bands at 1 k-point): 6 s on 4 vCPUs (AMD EPYC).", "HSE06 single point (36 atoms, 16 k-points): 23 s on 16 vCPUs (AMD EPYC).", "HSE06 single point, 2 runs (cell with vacuum): 1.9 min (72 atoms, 4 k-points) and 2.1 min (108 atoms, 2 k-points) on 16 vCPUs.", "Together these used 29 vCPU-hours.", "These runs were for 4 cuts of its faces together."]}}